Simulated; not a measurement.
{"material": "amorphous Sn₄₈Zn₃₄W₁₈ oxide", "family": "amorphous oxide semiconductors", "design": {"base": "Sn", "second": "W", "second_percent": 18, "third": "Zn", "third_percent": 34, "fourth": null, "fourth_percent": 0}, "nominal_atomic_percent": {"O": 64.79, "Sn": 16.9, "W": 6.34, "Zn": 11.97}, "method": "One cell of this glass, which learned potentials quenched from the melt and DFT then relaxed. One cell's values scatter about the glass's. Springs kept the hot anions from pairing. So fast a quench leaves more disorder than a real glass has, and the composition may really crystallise or unmix. VASP then calculated the cells in r²SCAN+rVV10 at one k-point, without spin. A cell counts as relaxed if no force is over 0.15 eV/Å. A learned potential proposes how the ions follow a strain or a field, and directions in which it slides are pinned. That can leave one cell's modulus a fifth too high. The moduli are Voigt's averages, an upper bound. Neighbours are counted within 1.32 times the cation's usual distance to its three nearest anions, and their means are over the cations. The mean bond length averages each kind of bond's median. The formation energy is from the elements' crystals and molecules, whose runs had their own cutoff and k-meshes, with no correction. The electrons' responses are plain r²SCAN's. ε∞ is from our DFT code, by perturbation theory on a 3×3×3 mesh, with the cells as VASP had relaxed them. The ions' part of κ is VASP's, with Born charges from a finite field at one k-point. The spectrum is VASP's, of independent electrons on a 3×3×3 mesh, with the empty bands raised by HSE06's shift. Tauc's line is fitted where α is 30,000 to 200,000 per cm, and no gap is given where it ends well below the cells' lowest transitions. The index is at 633 nm, from our DFT code's ε∞, with that spectrum's dispersion.", "check_against_measurements": {"summary": "Against measurements on dense films and bulk glasses of oxides and oxynitrides, this method's mean error, and its root-mean-square error in a change, were: density 1% low and 5% (45 cases); Young's modulus 18% low and 21% (29 cases); index 1% high and 3% (34 cases); dielectric constant κ 3% low and 37% (76 cases); Tauc gap 13% low and 23% (31 cases, and 1 with no value). Over amorphous materials of all sorts, they were 1% high and 2% for 50 bond lengths, and 1% high and 13% for 53 coordination numbers. No formation energy or thermal conductivity was compared. Those cases had ε∞ from VASP's finite field at one k-point, so the index and κ with our DFT code's ε∞ haven't been compared with measurements.", "properties": {"density": {"bar": "met", "least_change_taken_as_resolved": "12%"}, "Young's modulus": {"bar": "missed, with an error in a change of 21% (23% among films), against a bar of 11% and 64% for predicting no change", "least_change_taken_as_resolved": "26%"}, "refractive index": {"bar": "missed, with an error in a change of 4.1% among films, against a bar of 3.5% and 19% for predicting no change", "least_change_taken_as_resolved": "7%"}, "dielectric constant κ": {"bar": "missed, with an error in a change of 37% (45% among films), against a bar of 15% and 90% for predicting no change", "least_change_taken_as_resolved": "57%"}, "mean bond length": {"bar": "missed, with an error in a change of 2.7% among films, against a bar of 2% and 22% for predicting no change", "least_change_taken_as_resolved": "4%"}, "mean coordination number": {"bar": "missed, with an error in a change of 13% (15% among films), against a bar of 10% and 69% for predicting no change", "least_change_taken_as_resolved": "17%"}}}, "atoms_in_the_cell": {"O": 64, "Sn": 17, "W": 6, "Zn": 12}, "density_g_per_cm3": 6.247, "youngs_modulus_gpa": 94.807, "mean_coordination": 5.286, "mean_bond_length_angstrom": 2.009, "formation_energy_ev_per_atom": -1.827, "static_dielectric_constant": 14.013, "refractive_index": 2.044, "tauc_gap_ev": 3.282, "bulk_modulus_gpa": 74.179, "shear_modulus_gpa": 36.833, "electronic_dielectric_constant": 3.999, "hse06_gap_between_levels_at_gamma_ev": 3.09, "failures": [], "structure_from_the_learned_potential": {"cubic_cell_side_angstrom": 10.956, "positions_angstrom": {"O": [[2.154, 4.561, 5.803], [2.472, 2.428, 8.436], [4.948, 9.163, 10.562], [0.389, 0.89, 2.008], [9.163, 9.905, 7.443], [3.602, 9.326, 8.272], [5.935, 10.299, 7.87], [9.544, 0.229, 4.571], [7.139, 9.008, 0.837], [10.813, 7.312, 8.144], [7.509, 3.569, 6.097], [9.157, 7.463, 1.736], [0.546, 6.376, 1.843], [7.16, 0.292, 5.764], [7.378, 8.855, 9.236], [8.481, 5.865, 7.652], [7.791, 1.036, 10.087], [3.491, 0.702, 6.73], [2.2, 7.574, 3.617], [2.538, 6.166, 8.213], [8.596, 5.911, 4.001], [6.939, 4.137, 8.724], [1.003, 10.806, 7.696], [10.372, 3.589, 0.939], [6.021, 4.45, 2.935], [6.799, 2.275, 3.938], [4.279, 2.528, 4.61], [8.752, 6.95, 10.098], [7.915, 7.942, 6.297], [7.722, 4.002, 0.268], [10.113, 8.621, 4.268], [5.942, 5.843, 5.593], [4.738, 10.358, 4.407], [0.769, 9.202, 1.68], [3.354, 7.085, 6.024], [10.544, 1.192, 9.995], [5.882, 6.001, 0.314], [5.33, 3.12, 0.312], [5.678, 7.308, 3.037], [9.095, 1.943, 7.189], [0.51, 5.881, 4.619], [1.192, 3.608, 3.034], [5.972, 0.083, 1.926], [1.45, 10.392, 4.23], [9.967, 9.252, 10.154], [4.408, 4.521, 9.432], [1.802, 7.834, 10.41], [9.397, 10.182, 1.458], [9.674, 2.98, 4.23], [9.487, 3.707, 9.115], [3.754, 5.331, 3.831], [4.651, 3.906, 6.759], [5.353, 7.126, 8.427], [1.336, 2.127, 5.613], [2.025, 10.669, 10.526], [2.359, 3.087, 0.646], [3.488, 0.823, 2.299], [0.82, 5.237, 10.154], [8.463, 1.881, 1.61], [3.655, 9.005, 1.852], [4.183, 0.934, 9.929], [7.356, 8.941, 3.967], [3.05, 5.925, 1.223], [10.256, 4.287, 6.596]], "Sn": [[8.469, 9.692, 5.472], [5.145, 1.096, 3.417], [10.715, 10.221, 3.164], [0.157, 10.631, 0.227], [8.813, 7.858, 8.16], [5.741, 3.963, 4.991], [4.85, 5.822, 2.097], [7.073, 7.046, 4.566], [8.368, 1.834, 5.292], [10.192, 6.841, 3.363], [9.119, 2.498, 10.67], [2.131, 7.756, 1.505], [2.716, 0.203, 8.657], [3.085, 2.711, 6.447], [1.125, 4.571, 1.15], [0.407, 3.803, 4.971], [3.582, 2.828, 10.085]], "W": [[2.522, 6.211, 4.799], [1.204, 6.676, 9.185], [8.737, 4.117, 7.537], [6.169, 4.462, 10.319], [8.699, 8.366, 0.285], [5.271, 8.851, 8.881]], "Zn": [[2.042, 1.97, 2.372], [5.2, 10.787, 6.204], [7.275, 3.27, 2.142], [3.086, 9.866, 3.488], [7.605, 0.214, 0.926], [1.47, 0.163, 5.911], [7.69, 10.816, 8.604], [5.943, 9.15, 2.489], [3.892, 10.649, 0.615], [10.288, 0.688, 8.062], [10.157, 2.4, 2.471], [4.447, 5.638, 7.616]]}}, "structure_relaxed_by_dft": {"cubic_cell_side_angstrom": 10.943, "positions_angstrom": {"O": [[2.156, 4.555, 5.811], [2.515, 2.421, 8.466], [4.972, 9.136, 10.582], [0.367, 0.889, 1.999], [9.171, 9.889, 7.417], [3.626, 9.297, 8.285], [5.936, 10.295, 7.877], [9.517, 0.234, 4.548], [7.13, 8.98, 0.859], [10.82, 7.326, 8.112], [7.498, 3.57, 6.074], [9.159, 7.415, 1.711], [0.556, 6.356, 1.867], [7.139, 0.288, 5.75], [7.394, 8.87, 9.249], [8.516, 5.888, 7.58], [7.751, 1.062, 10.054], [3.488, 0.695, 6.731], [2.202, 7.587, 3.634], [2.569, 6.16, 8.202], [8.559, 5.907, 4.017], [6.952, 4.183, 8.669], [1.017, 10.792, 7.715], [10.349, 3.582, 0.931], [5.997, 4.449, 2.937], [6.771, 2.257, 3.927], [4.252, 2.515, 4.614], [8.71, 6.912, 10.06], [7.826, 7.965, 6.314], [7.698, 4.037, 0.242], [10.093, 8.607, 4.273], [5.915, 5.823, 5.606], [4.728, 10.31, 4.414], [0.76, 9.181, 1.682], [3.416, 7.037, 6.015], [10.503, 1.187, 9.992], [5.889, 6.07, 0.326], [5.366, 3.175, 0.323], [5.64, 7.297, 3.067], [9.049, 1.927, 7.189], [0.504, 5.865, 4.61], [1.19, 3.6, 3.03], [5.944, 0.084, 1.923], [1.431, 10.372, 4.231], [9.983, 9.196, 10.146], [4.432, 4.521, 9.431], [1.806, 7.845, 10.394], [9.37, 10.157, 1.444], [9.668, 2.967, 4.221], [9.476, 3.708, 9.089], [3.722, 5.302, 3.806], [4.663, 3.88, 6.764], [5.405, 7.095, 8.44], [1.326, 2.115, 5.647], [2.022, 10.669, 10.528], [2.365, 3.089, 0.651], [3.467, 0.813, 2.318], [0.806, 5.256, 10.146], [8.416, 1.885, 1.587], [3.653, 8.978, 1.855], [4.216, 0.912, 9.944], [7.359, 8.931, 3.942], [3.046, 5.915, 1.2], [10.259, 4.253, 6.578]], "Sn": [[8.452, 9.682, 5.458], [5.116, 1.072, 3.434], [10.691, 10.21, 3.156], [0.15, 10.61, 0.224], [8.808, 7.861, 8.144], [5.725, 3.94, 4.98], [4.842, 5.821, 2.079], [7.039, 7.047, 4.583], [8.348, 1.834, 5.274], [10.161, 6.824, 3.37], [9.083, 2.511, 10.644], [2.124, 7.739, 1.504], [2.74, 0.19, 8.668], [3.08, 2.707, 6.47], [1.115, 4.563, 1.145], [0.418, 3.782, 4.959], [3.636, 2.811, 10.113]], "W": [[2.519, 6.195, 4.795], [1.222, 6.682, 9.162], [8.723, 4.125, 7.509], [6.173, 4.556, 10.258], [8.68, 8.336, 0.27], [5.308, 8.83, 8.9]], "Zn": [[2.024, 1.961, 2.356], [5.194, 10.765, 6.213], [7.171, 3.243, 2.065], [3.066, 9.796, 3.519], [7.569, 0.198, 0.904], [1.48, 0.14, 5.918], [7.696, 10.866, 8.542], [5.923, 9.132, 2.49], [3.903, 10.634, 0.642], [10.301, 0.721, 8.05], [10.103, 2.389, 2.459], [4.483, 5.701, 7.475]]}}, "run_times": ["r²SCAN response to a field in our DFT code, 4 runs (99 to 103 atoms): 32 to 36 s each on one H100."]}